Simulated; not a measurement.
{"formula": "Cu2Nb3Se6", "space_group": "Cmc2_1", "property": "band gap", "method": {"name": "HSE06, without phonons or spin–orbit coupling", "program": "dft", "known_error": "In our tests HSE06 closed several narrow gaps, of up to 0.3 eV, and an optical one of 0.75 eV. A zero can also be false where the real crystal has a lower symmetry."}, "notes": ["The calculation keeps the crystal's symmetry, so it could miss a gap that needs orbitals or charges to order, or atoms to pair."], "values": {"band_gap_eV": 0.0}, "structure": {"cell": {"a": 3.532, "b": 18.33, "c": 13.577}, "sites": [["Cu", "4a", 0, 0.0541, 0], ["Cu", "4a", 0, 0.2797, 0.0779], ["Nb", "4a", 0, 0.0568, 0.7914], ["Nb", "4a", 0, 0.2779, 0.2869], ["Nb", "4a", 0, 0.3914, 0.7897], ["Se", "4a", 0, 0.0534, 0.1706], ["Se", "4a", 0, 0.0582, 0.4122], ["Se", "4a", 0, 0.2785, 0.9064], ["Se", "4a", 0, 0.2826, 0.6656], ["Se", "4a", 0, 0.3835, 0.4134], ["Se", "4a", 0, 0.3925, 0.1677]], "relaxed_in": "r²SCAN", "starting_structure": "a calculated one from the Materials Project"}, "ground_state": {"method": "r²SCAN", "program": "dft", "energy_above_hull_meV_per_atom": 4, "band_gap_eV": 0.0, "magnetic_order": "none"}, "run_times": {"this_property": ["HSE06 single point with band energies (22 atoms, 40 k-points, bands at 10 k-points): 1.9 min on 32 vCPUs (Intel Xeon).", "HSE06 single point (22 atoms, 40 k-points): 80 s on 32 vCPUs (Intel Xeon).", "Together these used 1.7 vCPU-hours."]}}